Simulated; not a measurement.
{"formula": "DyAs", "space_group": "Fm-3m", "property": "Raman spectrum", "method": {"name": "harmonic modes at Γ, from force constants by perturbation theory in r²SCAN", "program": "Our DFT code, with our own scripts for the modes and their symmetries", "known_error": "In our tests on 8 metals, half of 23 measured Raman lines were met within 2.1%, but three were 13 to 15% off."}, "notes": ["The k-points can move a metal's low modes far: in our tests a denser mesh raised one by half in one metal, and made a large imaginary one real in another.", "Our tests of these vibrations against measurement had no crystal with a partly filled 4f shell in the core.", "The remaining notes are on the crystal's structure and ground state.", "Dy is calculated as trivalent, with its 4f electrons held in the core, so their moment and levels are left out. Its PAW file is pslibrary's, regenerated with an added f projector that was set by agreement with VASP."], "structure": {"cell": {"a": 5.803}, "sites": [["Dy", "4a", 0, 0, 0], ["As", "4b", 0.5, 0.5, 0.5]], "relaxed_in": "r²SCAN", "starting_structure": "a measured one from the Crystallography Open Database"}, "values": {"lines_allowed_by_symmetry": 0, "strongest_line_cm-1": null, "strongest_line_percent_of_area": null, "strongest_line_efficiency_1e-9_per_cm_per_sr": 0, "total_efficiency_1e-9_per_cm_per_sr": 0, "lines": [], "optical_modes_by_where_symmetry_allows_them": {"infrared": "T1u"}}, "ground_state": {"method": "r²SCAN", "program": "our DFT code", "energy_above_hull_meV_per_atom": 0, "magnetic_order_without_4f_moments": "none"}, "notes_on_the_results": {"notes": ["There is no first-order Raman line. Weaker scattering by pairs of phonons isn't calculated.", "A separate calculation of its harmonic spectrum, by frozen waves, found no imaginary mode at its own wavevectors."]}, "run_times": {"this_property": ["Our DFT code, r²SCAN DFPT Γ-point phonons with their ground state (2 atoms, 16×16×16 k-mesh): 34 s on 16 vCPUs (Intel Xeon)."]}}